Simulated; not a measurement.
{"formula": "Zr3Ti", "space_group": "Pmmn", "property": "Bader charges", "method": {"name": "r²SCAN, with Bader's analysis of the density", "program": "our DFT code", "known_error": "In our tests on over 100 crystals, our DFT code's and VASP's mean charges of an element differed by 0.01 e in the median, and by about 0.3 e at most, in perchlorates, where our DFT code's match a calculation with all the electrons."}, "notes": ["A Bader charge is not an oxidation state: in a salt it's usually smaller, and in an alloy it also counts how the atoms share the space.", "Our own script averages the atoms' charges, and gives any maximum of the density on a bond between two like atoms of a non-metal or metalloid to those atoms.", "Electrons between the atoms, as in an electride, count as an atom's unless the density has a maximum there."], "structure": {"origin_choice": 2, "cell": {"a": 5.022, "b": 6.343, "c": 5.507}, "sites": [["Zr", "2a", 0.25, 0.25, 0.1508], ["Zr", "4e", 0.25, 0.0024, 0.6701], ["Ti", "2b", 0.25, 0.75, 0.1739]], "relaxed_in": "r²SCAN", "starting_structure": "a calculated one from the Open Quantum Materials Database"}, "values": {"mean_charges_e": {"Zr": -0.04, "Ti": 0.12}, "mean_basin_volumes_Å3": {"Zr": 23.1, "Ti": 18.3}}, "ground_state": {"method": "r²SCAN", "program": "our DFT code", "energy_above_hull_meV_per_atom": 44, "magnetic_order": "none"}, "run_times": {"this_property": ["Our DFT code, r²SCAN single point with Bader charges (8 atoms, 504 k-points): 41 s on 4 vCPUs (AMD EPYC)."]}}